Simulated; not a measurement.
{"formula": "KAlGe3O8", "space_group": "Cm", "property": "relaxed structure and formation energy", "method": {"name": "r²SCAN", "program": "dft", "known_error": "On oxides and halides in our tests, it missed measured formation enthalpies by 0.07 eV per atom and volumes by 1% on average. Its competing phases and elements may have used any of our builds. Put on one zero, their energies agreed within 0.13 meV per atom in nine of ten, but about one magnetic run in fifty ended in another state."}, "notes": ["A learned potential took the relaxation's first steps, and DFT finished it. No distortion of lower symmetry was looked for, except any that an order of spins or orbitals brings, so the crystal may be unstable against one.", "The hull is built from a list of measured and predicted phases of these elements, in the same method. Most of those were relaxed by a learned potential and then loosely by DFT, which in a few left the potential's cell as it was.", "A label such as Ge1 counts that element's sites, in the structure's order.", "The formation energy is relative to bcc K, fcc Al, diamond Ge and O₂ molecules.", "Our list of phases has no other structure of this formula, so none was compared.", "The gap in r²SCAN is typically 20 to 30% too narrow, by our tests."], "structure": {"cell": {"a": 13.632, "b": 2.877, "c": 9.69, "beta": 134.52}, "sites": [["K", "2a", 0, 0, 0], ["Al", "2a", 0.1474, 0, 0.8161], ["Ge", "2a", 0.3331, 0, 0.4878], ["Ge", "2a", 0.6605, 0, 0.5206], ["Ge", "2a", 0.8413, 0, 0.1739], ["O", "2a", 0.0369, 0, 0.3772], ["O", "2a", 0.2941, 0, 0.6443], ["O", "2a", 0.3316, 0, 0.2943], ["O", "2a", 0.3481, 0, 0.0536], ["O", "2a", 0.6526, 0, 0.9534], ["O", "2a", 0.6616, 0, 0.707], ["O", "2a", 0.6981, 0, 0.3583], ["O", "2a", 0.954, 0, 0.6228]], "relaxed_in": "r²SCAN", "before_relaxation": {"source": "a guess, made by putting other elements into another crystal's structure, and relaxing or resizing it with learned potentials", "space_group": "Cm", "cell": {"a": 13.667, "b": 2.875, "c": 9.692, "beta": 134.49}, "sites": [["K", "2a", 0, 0, 0], ["Al", "2a", 0.148, 0, 0.8173], ["Ge", "2a", 0.3336, 0, 0.4889], ["Ge", "2a", 0.6614, 0, 0.522], ["Ge", "2a", 0.8421, 0, 0.1752], ["O", "2a", 0.0379, 0, 0.3788], ["O", "2a", 0.2951, 0, 0.646], ["O", "2a", 0.3323, 0, 0.2956], ["O", "2a", 0.3489, 0, 0.0549], ["O", "2a", 0.6535, 0, 0.955], ["O", "2a", 0.6628, 0, 0.7087], ["O", "2a", 0.6986, 0, 0.3591], ["O", "2a", 0.9545, 0, 0.6237]]}}, "values": {"formation_energy_eV_per_atom": -2.181, "energy_above_hull_meV_per_atom": 0, "cohesive_energy_eV_per_atom": 5.17, "band_gap_eV": 3.96, "gap_is_direct": true, "least_direct_gap_eV": 3.96, "density_g_per_cm3": 5.05, "volume_Å3_per_atom": 10.42, "magnetic_order": "none", "dimensions_of_bonding": 3, "is_polar": true, "nearest_neighbours_Å": {"Ge–O": 1.8, "Al–O": 1.87, "K–O": 2.81}, "neighbours": {"K": "12 O (8 at 2.81 to 2.88 and 4 at 3.24 to 3.32 Å) and 2 K at 2.88 Å", "Al": "6 O at 1.87 to 1.99 Å [AlO₆ octahedron, angles 81 to 100°]", "Ge1, Ge2 and Ge3": "6 O at 1.80 to 1.97 Å [GeO₆ octahedron, angles 81 to 101°]", "O1": "3 Ge (2 at 1.89 and 1 at 1.90 Å)", "O2 and O7": "3 Ge at 1.93 to 1.97 Å and 2 K at 2.87 to 2.88 Å", "O3": "3 Ge (1 at 1.86 and 2 at 1.91 Å) and 1 K at 3.24 Å", "O4": "2 Ge at 1.89 Å, 1 Al at 1.99 Å and 2 K at 2.85 Å", "O5": "1 Ge at 1.86 Å, 2 Al at 1.93 Å and 2 K at 2.81 Å", "O6": "1 Ge at 1.80 Å, 2 Al at 1.87 Å and 1 K at 3.31 Å", "O8": "2 Ge at 1.86 Å, 1 Al at 1.88 Å and 1 K at 3.25 Å"}, "shortest_distances_of_other_pairs_Å": {"Al–Ge": 2.87, "Al–Al": 2.88, "Ge–Ge": 2.88, "K–Al": 3.5, "K–Ge": 3.55}, "lowest_mixture_of_other_formulas": [{"formula": "K4Ge9O20", "space_group": "I4_1/a", "share_of_atoms": 0.635, "formation_energy_eV_per_atom": -1.923, "structure_is_from": "the Materials Project"}, {"formula": "Al2GeO5", "space_group": "P-1", "share_of_atoms": 0.308, "formation_energy_eV_per_atom": -2.762, "structure_is_by_analogy": true}, {"formula": "GeO2", "space_group": "P4_2/mnm", "share_of_atoms": 0.058, "formation_energy_eV_per_atom": -1.818, "structure_is_from": "the Materials Project"}], "energy_above_that_mixture_meV_per_atom": -6}, "measured": ["Measured on KAlGe3O8 (paracelsian type, Pnma): density 3.34 g/cm³."], "notes_on_the_results": {"notes": ["Through its 6 O, Al shares edges with 2 Al and 2 Ge, and corners with 4 Ge. Through their 6 O, Ge1 and Ge2 each share edges with 4 Ge, and corners with 2 Al and 2 Ge (Ge–O–Ge 130 to 131°). Through its 6 O, Ge3 shares edges with 2 Al and 2 Ge, and corners with 4 Ge (Ge–O–Ge 130 to 131°). That count leaves out K.", "The relaxed crystal is itself among the listed phases, one built by analogy with a form of KAlTi₃O₈.", "No moments survive from a start with parallel spins.", "The band gap is direct, at Γ."]}, "run_times": {"relaxation_and_ground_state": ["The learned potential PET-MAD, first guess at the structure, which DFT may not use (13 atoms): 10 s on 4 vCPUs (AMD EPYC).", "r²SCAN single point, 2 runs (13 atoms): 17 s (81 k-points, spin-polarised) and 30 s (324 k-points) on 4 vCPUs.", "r²SCAN relaxation (13 atoms, 81 k-points, 5 steps): 8 s on 16 vCPUs (Intel Xeon).", "r²SCAN single point with band energies (13 atoms, 81 k-points, bands at 138 k-points): 12 s on 16 vCPUs (Intel Xeon).", "r²SCAN single point with band energies (13 atoms, 81 k-points, bands at 5 k-points): 11 s on 4 vCPUs (Intel Xeon).", "Together these used 9.9 vCPU-minutes."]}}